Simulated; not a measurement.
{"property": "adsorption energy", "adsorbate": "SnCl4", "adsorbate_name": "tin tetrachloride", "adsorbate_formula": "Cl4Sn", "surface": "bare monoclinic ZrO₂(-111)", "series": ["Adsorption of the compounds MCl4 on bare monoclinic ZrO₂(-111), changing the central atom M", "Adsorption of SnCl4 on bare oxides, changing the oxide"], "definition": "The energy of the slab with one adsorbate, less those of the relaxed clean slab and the free adsorbate, so that a negative one means binding. It has no zero-point, thermal or spin–orbit term.", "method": "Plane-wave PAW DFT, with a dipole correction and Gaussian smearing of 0.01 eV, extrapolated to none. r²SCAN+rVV10 relaxed the slabs at a cutoff of 570 eV with the Γ point. rev-vdW-DF2, RPBE-D3, HSE06-D3 and ωB97M-V are self-consistent single points on those structures, at 510 eV (570 for ωB97M-V). D3 is the dftd3 library's, with zero damping for RPBE and Becke–Johnson damping for HSE06. The free adsorbate is in a box, at Γ. The DFT code's cutoffs are the middle of a smooth edge, and its single points have its search for lower electronic states. The slab's runs have no spin, and that with the adsorbate was tested for a magnetic state.", "slab": "The slab was cut from the bulk crystal, with 3 trilayers, of which the lowest is held. Its back is bare and relaxed. Its cell has 72 O and 36 Zr, and one adsorbate on one side, which is 0.75 per nm².", "search": "The learned potential PET-MAD with D3 and another learned potential proposed poses from 208 starts and 48 further moves. DFT took a few steps in 10 trials, and went on to relax 3. The search was for the whole molecule, and didn't look for its reactions, whose products may lie much lower. Starts were put in contact, so a barrier may lie between the gas and a structure here.", "known_errors": "Against 25 measured energies of small molecules on bare MgO, TiO₂ and ZnO, r²SCAN+rVV10 passed our check. It missed them by 0.12 eV on average (20% of their mean), always binding too strongly, and changes between like cases by 0.08 eV (23%). The other methods' errors in the energies were 9% in rev-vdW-DF2, 17% in RPBE-D3, 24% in HSE06-D3 and 19% in ωB97M-V. None of those adsorbates had Cl or Sn, so this case counts as unchecked. In 76 adsorptions of molecules on silicon and, less often, its oxide and nitride, mostly weak ones, the mean differences from our values corrected to CCSD(T) were 8% (0.05 eV) for r²SCAN+rVV10, 10% for rev-vdW-DF2, 12% for ωB97M-V, 15% for RPBE-D3 and 17% for HSE06-D3. In 70 random cases, two searches that were at least as thorough as this one differed by over 0.05 eV in five (by up to 1.2 eV, or about 50%), and in a sixth only one of them found a minimum with the molecule whole. So a lower structure is missed in a few per cent or more. In 25 cases, 1.3 to 2 times the area moved the energy by 0.02 eV on average (1%), and 0.19 at most. In 27 cases on nine crystalline faces, a slab half as thick again moved it by 0.01 eV on average (1%) and 0.08 at most, but on rutile TiO₂(110) the thickness moved it by up to 0.3 eV (12%).", "adsorption_energy_eV": {"r²SCAN+rVV10": -2.76, "rev-vdW-DF2": -2.29, "RPBE-D3": -1.96, "HSE06-D3": -2.94, "ωB97M-V": -2.85}, "agreement": "The 5 functionals agree on the sign. They span 0.98 eV, or 36% of r²SCAN+rVV10's value.", "log10_of_the_desorption_rate_per_s": {"about": "Only an estimate, which takes the binding energy for the barrier. Its prefactor of 1e16 per second is assumed, and could be off by two or three powers of ten. Each 0.1 eV of error in the energy is about another, and r²SCAN+rVV10 mostly binds too strongly, so the true rate is probably higher, and may lie outside the range. A reaction may come first.", "150 °C": {"r²SCAN+rVV10": -17, "range_over_the_functionals": [-19, -7]}, "300 °C": {"r²SCAN+rVV10": -8, "range_over_the_functionals": [-10, -1]}}, "in_r²SCAN+rVV10": {"geometry": {"about": "A bond here is a distance within 0.4 Å of the sum of two covalent radii, or 0.3 Å with H.", "binding": "Its Sn is bonded to 1 O of the surface; 3 of its Cl are each bonded to 1 Zr of the surface.", "bonds_to_the_surface": {"adsorbate Sn (which had bonds to 4 Cl) to surface O (which had bonds to 2 Zr)": {"ang": [1.95], "bond_index_ICOBI": [0.69]}, "adsorbate Cl (which had bonds to 1 Sn) to surface Zr (which had bonds to 6 O)": {"ang": [2.79, 2.86, 2.87], "bond_index_ICOBI": [0.33, 0.28, 0.23]}}, "height_of_its_lowest_Cl_over_the_outermost_O_ang": 1.15, "its_most_changed_bonds_free_and_adsorbed_ang": {"Sn–Cl": [[2.295, 2.562], [2.295, 2.488], [2.295, 2.37], [2.295, 2.301]]}, "largest_move_in_the_slab_but_for_H_ang": {"O": 0.27}, "shortest_distance_to_its_periodic_images_ang": 7.64}, "parts_of_the_energy_eV": {"straining_the_slab": 1.31, "straining_the_adsorbate": 1.83, "joining_the_two_in_those_shapes": -5.9}, "rVV10's_term_within_the_whole_eV": -0.6, "bader_charges_e": {"net_on_the_adsorbate's_atoms": -0.16, "at_its_closest_bonds_before_and_after": {"adsorbate Sn (which had bonds to 4 Cl)": [2.08, 2.2], "surface O (which had bonds to 2 Zr)": [-1.21, -1.28], "adsorbate Cl (which had bonds to 1 Sn)": [-0.52, -0.63], "surface Zr (which had bonds to 6 O)": [2.65, 2.67]}}, "dipole_of_the_free_adsorbate_debye": 0.0, "shift_of_the_vacuum_level_on_adsorption_eV": 0.41, "vibrations": {"about": "Harmonic and unscaled. The slab is fixed but for atoms bonded to the adsorbate (unless 6.5 or more times as heavy as their partner), so some modes are partly the slab's. The zero-point change is with all of it fixed. The adsorbed list has only modes with over 12% of their kinetic energy on the adsorbate, so it may lack the Sn–O stretching against the surface, in which mostly the slab's lighter atom moves. Modes against the surface are rough, and those under 100 cm⁻¹ aren't listed.", "free_per_cm": [398, 396, 396, 359, 123, 122, 122], "adsorbed_per_cm": [386, 343, 312, 291, 284, 240, 231, 215, 205, 196, 186, 173, 155, 142, 134, 107, 101], "change_of_zero_point_energy_on_adsorption_eV": 0.03}, "other_relaxed_structures": [{"binding": "It is split into Cl3Sn (bonded to the surface's O and Zr) and Cl (bonded to the surface's Zr). Within the adsorbate 1 Sn–Cl bond opened.", "energy_from_the_same_zero_eV": -2.48}], "structure": {"about": "In Å, from the slab's nearest atom, with z along the outward normal.", "cell_ang": [[11.97, 0.0, 0.0], [-4.981, 11.115, 0.0], [0.0, 0.0, 30.0]], "adsorbate": ["Sn -0.45 -0.99 1.62", "Cl -2.13 0.84 1.80", "Cl 1.25 -2.84 1.11", "Cl 0.57 -0.55 3.64", "Cl -2.06 -2.73 1.65"], "nearest_atoms_of_the_slab": ["O 0.00 0.00 0.00", "Zr -1.73 1.09 -0.95", "Zr 0.90 -4.14 -1.41", "Zr -2.29 -2.93 -1.21", "O 2.88 -4.62 -0.69", "O -0.30 -2.31 -1.45", "O -2.82 -0.85 -0.71", "O 2.88 -0.74 -0.58", "O -3.49 -4.53 -0.54", "O -2.80 2.96 -0.55", "O -1.02 -4.68 -0.99", "O 2.14 -2.58 -2.21", "Zr 4.02 -2.69 -0.92", "Zr 1.08 -0.76 -1.65", "O -0.33 2.66 -0.92"]}}, "orbital_levels_from_the_vacuum_eV": {"about": "A thin slab's edges differ from a thick crystal's, and may be those of either face. An empty level within 1.2 eV of the vacuum is left out.", "r²SCAN+rVV10": {"clean_slab_over_the_whole_zone": {"highest_filled": -6.85, "lowest_empty": -2.74}, "free_adsorbate": {"highest_filled": -8.68, "lowest_empty": -3.93}, "with_the_adsorbate_on_the_mesh": {"highest_filled": -7.3, "lowest_empty": -4.08, "shares_of_those_on_the_adsorbate": [0.0, 0.82]}}, "HSE06": {"clean_slab_over_the_whole_zone": {"highest_filled": -7.54, "lowest_empty": -2.34}, "free_adsorbate": {"highest_filled": -9.37, "lowest_empty": -3.65}, "with_the_adsorbate_on_the_mesh": {"highest_filled": -7.99, "lowest_empty": -3.77, "shares_of_those_on_the_adsorbate": [0.0, 0.82]}}}, "runs_below": "They are those on the slab with its adsorbate, and any that ran out of memory. The references' had like inputs, and are left out with their warnings. The first steps were stopped after six on purpose, which the DFT code can call a failure.", "run_times": ["relaxations with a learned potential, and not DFT (113 atoms): 24 s on one shared H100.", "search for poses with the learned potential PET-MAD-S 1.6.0 and D3 (113 atoms): 1,086 s on 16 vCPUs (AMD EPYC).", "r²SCAN+rVV10 first steps from several poses in the DFT code, 3 runs (113 atoms): 250 to 261 s each on 8 vCPUs (AMD EPYC, Intel Xeon).", "r²SCAN+rVV10 relaxation, 2 runs (113 atoms): 204 to 269 s each on 8 vCPUs (Intel Xeon).", "r²SCAN+rVV10 forces at displaced structures, for vibrations, in the DFT code (113 atoms): 1,429 s on 8 vCPUs (AMD EPYC).", "r²SCAN+rVV10 single point, 2 runs (113 atoms): 637 to 882 s each on 8 vCPUs (Intel Xeon).", "rev-vdW-DF2 and RPBE single points (113 atoms): 145 s on 8 vCPUs (Intel Xeon).", "HSE06 single point (113 atoms): 840 s on 8 vCPUs (Intel Xeon).", "run in the DFT code that needed more memory: 1,815 s on 8 vCPUs (Intel Xeon).", "ωB97M-V single point (113 atoms): 1,130 s on 16 vCPUs (AMD EPYC)."]}